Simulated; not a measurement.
{"formula": "TmAcWO6", "space_group": "P312", "property": "point defect", "of": {"defect": "Zr on Ac's site"}, "method": {"name": "HSE06 supercell at one k-point, with the atoms held where r²SCAN left them after a search in PBEsol, and corrected for its size", "program": "VASP 6.6.1, with our DFT code for the band gap and the permittivities, and pydefect 0.10.1 for the correction", "known_error": "Twenty donors' levels were 0.13 eV from measured ones on average, but the eight deeper than 0.1 eV were 0.3 off and the worst 1.2."}, "notes": ["Charges from +1 to −1 were calculated, in a supercell of 54 atoms whose images lie 9.5 Å apart. There, at one mean-value k-point, away from Γ, VASP relaxed ten defect structures with PBEsol, and then, with r²SCAN, the best at each charge that the defect held. A relaxation stops, often at its first step in the second functional, once it is predicted to gain under 4 meV more in the first or 8 meV in the second, and that gain is counted. One that runs out of steps may have up to 50 meV left. The size correction (after Kumagai and Oba) uses a static permittivity of 22 to 23 by axis.", "Only the nearest neighbours are listed, so longer bonds may be left out.", "In such a compound of W, HSE06's gap may be too wide as well as too narrow, and the levels' depths err with it.", "The remaining notes are on the crystal's structure and ground state.", "Tm is calculated as trivalent, with its 4f electrons held in the core, so their moment and levels are left out. Its PAW file is pslibrary's, regenerated with an added f projector that was set by agreement with VASP.", "Tm's empty 4f level may really lie below the conduction band, and narrow the gap.", "The gap in r²SCAN is usually too narrow, unless a real 4f level lies inside it.", "With spin–orbit coupling a gap in r²SCAN is usually too narrow, so it needn't be nearer the real one than the gap without.", "The ground state's values with spin–orbit coupling are our DFT code's without it, plus the changes that VASP finds in r²SCAN, since our DFT code can't add it with our PAW files that hold 4f electrons in the core."], "caution": "Some of these results are doubtful; see the notes after them.", "values": {"host_band_gap_eV": 4.68, "stable_charges": [1, 0], "further_charges_may_be_stable": true, "transition_levels": [{"charges": "+1/0", "above_valence_band_eV": 3.98, "below_conduction_band_eV": 0.7}]}, "structure": {"cell": {"a": 5.498, "c": 5.224}, "sites": [["Tm", "1a", 0, 0, 0], ["Ac", "1d", "1/3", "2/3", 0.5], ["W", "1e", "2/3", "1/3", 0], ["O", "6l", 0.3692, 0.0546, 0.7906]], "relaxed_in": "r²SCAN", "starting_structure": "a calculated one from the Alexandria database"}, "ground_state": {"method": "r²SCAN", "program": "our DFT code", "energy_above_hull_meV_per_atom": 65, "magnetic_order_without_4f_moments": "none"}, "notes_on_the_results": {"notes": ["VASP then ran HSE06 on two of the defect's structures and on the perfect cell, with the atoms held. Those are the states that were stable in r²SCAN or might become so, with any other spin that lay lowest in PBEsol but that neither of the two could hold, and the hybrid hasn't tested any other charge. The valence-band top is the perfect cell's highest level, moved by r²SCAN's step from its k-point to the true top, and the gap of 4.7 eV is HSE06's by our DFT code. These values leave out spin–orbit coupling, which narrows the ground state's gap by 0.13 eV. The 4f electrons of Tm are held in the core, so any band edge, level or trapping that they would bring is left out.", "As the Fermi level rises through the gap, the defect's charge goes from +1 to 0. (+1/0) lies 3.98 eV above the valence-band top and 0.70 eV below the conduction-band bottom. No negative state was found to be stable in the gap (but no starting structure put a second electron into the first one's distortion).", "Counting from the valence-band top, the study from r²SCAN's energies, in the same gap, has (+1/0) at 3.67 eV. That study's energy at a charge of 0 isn't plain r²SCAN's, whose self-interaction tends to spread a carrier. The trapped electron's energy is taken from its orbital, as calculated in the same structure without that carrier.", "At a charge of +1, it has 6 O at 2.00 to 2.64 Å, where Ac had 6 O at 2.54 Å, and lies 0.3 Å off the site. At a charge of 0, with one unpaired electron and 81% of the atoms' spin on one W, it has 6 O at 1.99 to 2.67 Å, where Ac had 6 O at 2.54 Å, and lies 0.3 Å off the site.", "With self-interaction taken out, the study in r²SCAN traps an electron 1.00 eV from the conduction-band bottom, at a charge of 0. Methods can differ by half an eV or more on such a carrier, even on one structure.", "Where Zr has a partly filled d or f shell, its levels are less sure, since its structures and spins come from semilocal functionals, and a hybrid too can misplace such a shell. At a charge of −1 the extra electrons spread widely from each of the search's usual starting structures that settled in PBEsol, whose conduction band lies too low. So three distorted starting structures were relaxed again at a k-point where that band lies 0.10 eV higher. None gave a settled structure with those electrons localised in the gap. A DX centre isn't ruled out.", "The remaining notes are on the crystal's structure and ground state.", "The ground state's band edges weren't searched for again with spin–orbit coupling, so its gap with that may be too wide."]}, "run_times": {"this_property": ["Our DFT code, r²SCAN single point (9 atoms, 81 k-points): 8 s on 4 vCPUs (Intel Xeon).", "Our DFT code, HSE06 single point with band energies (9 atoms, 4×4×4 k-mesh, bands at 1 k-point): 1.9 min on 16 vCPUs (Intel Xeon).", "Our DFT code, r²SCAN single point with band energies (9 atoms, 150 k-points, bands at 4 k-points): 15 s on 4 vCPUs (Intel Xeon).", "Our DFT code, r²SCAN DFPT Γ-point phonons, permittivity and Born charges with their ground state (9 atoms, 81 k-points, 160-point k-mesh for the field's response in a reduced basis, 432-point k-mesh for the sum of the electric susceptibility): 3.6 min on 16 vCPUs (Intel Xeon).", "pydefect, finite-size charge corrections, 16 runs: 2 to 3 s each on 4 vCPUs, summing to 42 s.", "Its runs, timed or not, include those on the perfect crystal, and the semilocal search for the defect's structures."]}}